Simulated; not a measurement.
{"formula": "C10H5ClO3", "space_group": "P-1", "property": "Bader charges", "method": {"name": "r²SCAN+rVV10, with Bader's analysis of the density", "program": "our DFT code", "known_error": "In our tests on over 100 crystals, our DFT code's and VASP's mean charges of an element differed by 0.01 e in the median, and by about 0.3 e at most, in perchlorates, where our DFT code's match a calculation with all the electrons."}, "notes": ["Sites are numbered by element in the order of the structure's list, and are given only where an element's atoms differ by 0.05 e or more.", "A Bader charge is not an oxidation state: in a salt it's usually smaller, and in an alloy it also counts how the atoms share the space.", "Our own script averages the atoms' charges, and gives any maximum of the density on a bond between two like atoms of a non-metal or metalloid to those atoms.", "The remaining notes are on the crystal's structure and ground state.", "In a crystal of molecules, the gap in r²SCAN+rVV10 was typically 35 to 45% narrower than by G₀W₀ in our tests."], "values": {"mean_charges_e": {"C": 0.31, "H": 0.12, "O": -1.19, "Cl": -0.19}, "charges_of_unlike_sites_e": {"C1": 1.02, "C2": 0.09, "C3": -0.01, "C4": 0.49, "C5": 0.02, "C6": 0.01, "C7": -0.02, "C8": 1.03, "C9": 0.0, "C10": 0.52, "H1": 0.12, "H2": 0.13, "H3": 0.1, "H4": 0.11, "H5": 0.18}, "mean_basin_volumes_Å3": {"C": 9.0, "H": 5.9, "O": 16.9, "Cl": 28.9}}, "structure": {"cell": {"a": 6.946, "b": 7.145, "c": 8.823, "alpha": 96.12, "beta": 106.09, "gamma": 103.16}, "sites": [["C", "2i", 0.0183, 0.1283, 0.3066], ["C", "2i", 0.0207, 0.6399, 0.3026], ["C", "2i", 0.0762, 0.2475, 0.4672], ["C", "2i", 0.075, 0.7478, 0.4572], ["C", "2i", 0.1821, 0.4711, 0.7721], ["C", "2i", 0.2028, 0.9699, 0.7618], ["C", "2i", 0.2818, 0.3561, 0.5465], ["C", "2i", 0.2838, 0.0956, 0.921], ["C", "2i", 0.3332, 0.4703, 0.6958], ["C", "2i", 0.336, 0.9498, 0.6775], ["H", "2i", 0.1703, 0.0934, 0.9871], ["H", "2i", 0.2237, 0.5583, 0.8901], ["H", "2i", 0.3966, 0.3468, 0.4863], ["H", "2i", 0.4902, 0.5601, 0.7571], ["H", "2i", 0.5023, 0.016, 0.7236], ["O", "2i", 0.1488, 0.1136, 0.2392], ["O", "2i", 0.2796, 0.8466, 0.5299], ["O", "2i", 0.4623, 0.1975, 0.9784], ["Cl", "2i", 0.2061, 0.6444, 0.2073]], "relaxed_in": "r²SCAN+rVV10", "starting_structure": "a measured one from the Crystallography Open Database"}, "ground_state": {"method": "r²SCAN+rVV10", "program": "our DFT code", "energy_above_hull_meV_per_atom": 315, "magnetic_order": "none"}, "run_times": {"this_property": ["Our DFT code, r²SCAN+rVV10 single point with Bader charges (38 atoms, 120 k-points): 62 s on 16 vCPUs (Intel Xeon)."]}}